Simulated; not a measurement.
{"material": "amorphous Ti₆₀Al₁₆Te₂₄ oxide", "family": "optical oxide films and glasses", "design": {"base": "Ti", "second": "Al", "second_percent": 16, "third": "Te", "third_percent": 24, "fourth": null, "fourth_percent": 0}, "nominal_atomic_percent": {"Al": 5.48, "O": 65.75, "Te": 8.22, "Ti": 20.55}, "method": "One cell of this glass, which learned potentials quenched from the melt and DFT then relaxed. One cell's values scatter about the glass's. Springs kept the hot anions from pairing. So fast a quench leaves more disorder than a real glass has, and the composition may really crystallise or unmix. VASP then calculated the cells in r²SCAN+rVV10 at one k-point, without spin. A cell counts as relaxed if no force is over 0.15 eV/Å. A learned potential proposes how the ions follow a strain or a field, and directions in which it slides are pinned. That can leave one cell's modulus a fifth too high. The moduli are Voigt's averages, an upper bound. Neighbours are counted within 1.32 times the cation's usual distance to its three nearest anions, and their means are over the cations. The mean bond length averages each kind of bond's median. The formation energy is from the elements' crystals and molecules, whose runs had their own cutoff and k-meshes, with no correction. The electrons' responses are plain r²SCAN's. The spectrum is of independent electrons on a finer mesh, with the empty bands raised by HSE06's shift. Tauc's line is fitted where α is 30,000 to 200,000 per cm, and no gap is given where it ends well below the cells' lowest transitions. The index is at 633 nm, from ε∞ in a finite field, with that spectrum's dispersion.", "check_against_measurements": {"summary": "Against measurements on dense films and bulk glasses of oxides and oxynitrides, this method's mean error, and its root-mean-square error in a change, were: density 1% low and 5% (45 cases); Young's modulus 18% low and 21% (29 cases); index 1% high and 3% (34 cases); dielectric constant κ 3% low and 37% (76 cases); Tauc gap 13% low and 23% (31 cases, and 1 with no value). Over amorphous materials of all sorts, they were 1% high and 2% for 50 bond lengths, and 1% high and 13% for 53 coordination numbers. No formation energy or thermal conductivity was compared.", "properties": {"density": {"bar": "met", "least_change_taken_as_resolved": "12%"}, "Young's modulus": {"bar": "missed, with an error in a change of 21% (23% among films), against a bar of 11% and 64% for predicting no change", "least_change_taken_as_resolved": "26%"}, "refractive index": {"bar": "missed, with an error in a change of 4.1% among films, against a bar of 3.5% and 19% for predicting no change", "least_change_taken_as_resolved": "7%"}, "dielectric constant κ": {"bar": "missed, with an error in a change of 37% (45% among films), against a bar of 15% and 90% for predicting no change", "least_change_taken_as_resolved": "57%"}, "Tauc gap": {"bar": "missed, with an error in a change of 23%, against a bar of 9% and 39% for predicting no change", "least_change_taken_as_resolved": "26%"}, "mean bond length": {"bar": "missed, with an error in a change of 2.7% among films, against a bar of 2% and 22% for predicting no change", "least_change_taken_as_resolved": "4%"}, "mean coordination number": {"bar": "missed, with an error in a change of 13% (15% among films), against a bar of 10% and 69% for predicting no change", "least_change_taken_as_resolved": "17%"}}}, "atoms_in_the_cell": {"Al": 4, "O": 64, "Te": 9, "Ti": 20}, "density_g_per_cm3": 4.469, "youngs_modulus_gpa": 96.114, "mean_coordination": 5.152, "mean_bond_length_angstrom": 1.925, "formation_energy_ev_per_atom": -2.668, "static_dielectric_constant": 28.216, "refractive_index": 2.302, "tauc_gap_ev": 3.771, "bulk_modulus_gpa": 78.787, "shear_modulus_gpa": 37.062, "electronic_dielectric_constant": 4.99, "hse06_gap_between_levels_at_gamma_ev": 3.862, "failures": [], "structure_from_the_learned_potential": {"cubic_cell_side_angstrom": 10.58, "positions_angstrom": {"Al": [[7.512, 3.882, 3.128], [1.021, 3.678, 9.365], [6.732, 3.309, 0.357], [6.016, 5.938, 1.85]], "O": [[7.325, 4.81, 1.423], [0.628, 8.607, 6.097], [4.902, 3.798, 0.679], [0.702, 2.017, 8.776], [6.585, 2.616, 2.098], [7.534, 10.184, 7.694], [5.039, 6.273, 7.99], [2.727, 2.687, 6.017], [4.9, 8.814, 6.709], [0.137, 6.837, 8.406], [8.81, 0.987, 1.858], [3.965, 1.612, 1.61], [1.207, 5.962, 2.476], [10.359, 2.913, 6.148], [2.366, 3.354, 0.023], [7.512, 9.726, 2.814], [7.621, 2.473, 4.398], [2.141, 4.55, 8.152], [6.499, 0.267, 4.785], [8.994, 10.424, 5.213], [9.376, 6.389, 1.907], [3.234, 0.645, 10.058], [4.166, 10.224, 3.552], [8.574, 3.347, 10.364], [9.336, 6.785, 5.869], [0.954, 0.14, 1.376], [5.699, 4.746, 3.268], [6.988, 7.283, 2.531], [5.529, 6.473, 5.222], [3.317, 4.43, 2.736], [4.119, 2.854, 8.54], [2.405, 7.153, 7.43], [3.125, 7.589, 4.824], [7.965, 5.133, 4.387], [5.508, 3.54, 6.52], [8.415, 5.862, 9.794], [4.098, 8.549, 9.54], [9.4, 3.899, 2.547], [4.51, 6.887, 2.536], [7.882, 2.658, 7.735], [9.69, 8.324, 3.604], [0.964, 3.971, 4.155], [1.011, 0.727, 6.083], [9.081, 8.694, 0.525], [10.242, 4.395, 8.265], [7.56, 5.533, 7.378], [10.207, 1.522, 3.803], [7.447, 8.3, 5.634], [6.493, 4.267, 9.271], [3.409, 5.294, 5.776], [2.233, 9.799, 7.905], [1.51, 9.577, 3.558], [5.63, 6.541, 0.193], [5.678, 1.081, 6.962], [2.902, 6.367, 0.443], [9.808, 9.37, 8.484], [1.224, 8.608, 10.125], [7.178, 8.004, 9.025], [2.111, 1.585, 3.434], [0.422, 4.68, 0.238], [5.37, 9.091, 1.355], [6.007, 1.854, 9.937], [4.732, 2.341, 4.202], [2.87, 9.007, 1.486]], "Te": [[5.732, 8.911, 3.206], [10.243, 1.415, 7.289], [10.324, 5.358, 3.594], [0.948, 5.719, 7.14], [0.982, 8.757, 1.42], [3.903, 10.212, 8.64], [2.267, 9.28, 5.239], [10.465, 1.825, 1.957], [8.155, 9.55, 9.474]], "Ti": [[4.152, 7.047, 6.618], [2.917, 0.3, 2.468], [8.414, 4.225, 8.52], [0.882, 8.522, 8.376], [8.248, 0.705, 3.828], [6.021, 2.097, 5.348], [6.058, 2.479, 8.207], [8.584, 8.084, 2.156], [3.943, 2.42, 10.367], [9.153, 5.007, 0.592], [4.76, 3.073, 2.51], [7.525, 6.27, 5.708], [4.2, 5.773, 4.022], [1.211, 2.32, 4.928], [6.468, 9.774, 6.356], [9.426, 8.558, 5.352], [3.648, 3.811, 6.931], [2.19, 4.987, 1.242], [6.493, 6.238, 9.112], [4.168, 7.794, 0.6]]}}, "structure_relaxed_by_dft": {"cubic_cell_side_angstrom": 10.636, "positions_angstrom": {"Al": [[7.539, 3.893, 3.136], [1.028, 3.735, 9.405], [6.759, 3.347, 0.347], [6.039, 5.974, 1.86]], "O": [[7.348, 4.846, 1.433], [0.642, 8.647, 6.102], [4.932, 3.819, 0.669], [0.718, 2.07, 8.809], [6.6, 2.646, 2.091], [7.572, 10.192, 7.765], [5.074, 6.313, 8.019], [2.743, 2.722, 6.034], [4.965, 8.852, 6.726], [0.206, 6.866, 8.466], [8.836, 0.985, 1.892], [3.899, 1.688, 1.602], [1.178, 5.936, 2.512], [10.428, 2.94, 6.186], [2.4, 3.44, 10.621], [7.534, 9.756, 2.845], [7.646, 2.47, 4.401], [2.153, 4.598, 8.173], [6.527, 0.268, 4.815], [9.004, 10.46, 5.261], [9.417, 6.387, 1.956], [3.28, 0.663, 10.089], [4.262, 10.302, 3.479], [8.594, 3.382, 10.42], [9.363, 6.833, 5.903], [0.955, 0.136, 1.409], [5.711, 4.77, 3.273], [7.019, 7.303, 2.556], [5.56, 6.502, 5.248], [3.339, 4.457, 2.72], [4.14, 2.891, 8.564], [2.44, 7.184, 7.443], [3.156, 7.655, 4.87], [7.968, 5.145, 4.419], [5.529, 3.555, 6.537], [8.459, 5.895, 9.862], [4.109, 8.604, 9.6], [9.414, 3.896, 2.555], [4.529, 6.914, 2.557], [7.914, 2.72, 7.787], [9.736, 8.385, 3.626], [0.946, 3.893, 4.079], [0.997, 0.75, 6.17], [9.119, 8.715, 0.555], [10.294, 4.441, 8.321], [7.599, 5.594, 7.433], [10.256, 1.477, 3.838], [7.485, 8.341, 5.644], [6.526, 4.325, 9.323], [3.442, 5.328, 5.784], [2.258, 9.832, 7.964], [1.562, 9.564, 3.564], [5.625, 6.553, 0.197], [5.745, 1.105, 6.998], [2.878, 6.439, 0.489], [9.855, 9.382, 8.527], [1.208, 8.697, 10.2], [7.223, 8.04, 9.128], [2.135, 1.51, 3.528], [0.411, 4.691, 0.252], [5.421, 9.088, 1.354], [6.022, 1.909, 9.97], [4.771, 2.35, 4.198], [2.89, 9.08, 1.469]], "Te": [[5.762, 8.941, 3.207], [10.294, 1.464, 7.353], [10.372, 5.31, 3.614], [1.003, 5.785, 7.165], [1.012, 8.819, 1.452], [3.925, 10.258, 8.693], [2.278, 9.318, 5.262], [10.49, 1.811, 2.005], [8.219, 9.581, 9.532]], "Ti": [[4.219, 7.098, 6.63], [2.947, 0.311, 2.475], [8.474, 4.295, 8.563], [0.9, 8.574, 8.454], [8.27, 0.681, 3.857], [6.05, 2.103, 5.36], [6.1, 2.523, 8.225], [8.625, 8.091, 2.18], [3.967, 2.466, 10.391], [9.19, 5.031, 0.603], [4.768, 3.092, 2.507], [7.572, 6.306, 5.738], [4.238, 5.789, 4.037], [1.214, 2.293, 4.978], [6.538, 9.819, 6.384], [9.478, 8.604, 5.381], [3.669, 3.84, 6.954], [2.186, 5.015, 1.251], [6.508, 6.273, 9.166], [4.187, 7.827, 0.602]]}}, "run_times": ["melt and quench on the learned potential PET-MAD-S 1.6 (with VASP's single points, to correct its pressure), 6 runs (97 to 102 atoms): 6,753 to 7,272 s each on 4 vCPUs (AMD EPYC).", "r²SCAN+rVV10 relaxation in VASP, 6 runs (97 to 102 atoms): 565 to 4,329 s each on 16 vCPUs (AMD EPYC).", "r²SCAN response to a field in VASP, 4 runs (97 to 102 atoms): 1,241 to 2,219 s each on 16 vCPUs (AMD EPYC, Intel Xeon).", "r²SCAN+rVV10 force constants in VASP, 4 runs (97 to 102 atoms): 822 to 1,097 s each on 16 vCPUs (AMD EPYC, Intel Xeon).", "r²SCAN+rVV10 elastic constants in VASP, 6 runs (97 to 102 atoms): 1,127 to 2,126 s each on 16 vCPUs (AMD EPYC).", "HSE06 levels in VASP, 4 runs (97 to 102 atoms): 201 to 285 s each on 16 vCPUs (AMD EPYC, Intel Xeon).", "r²SCAN optical spectrum in VASP, 4 runs (97 to 102 atoms): 540 to 2,304 s each on 16 vCPUs (AMD EPYC, Intel Xeon)."]}